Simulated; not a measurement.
{"formula": "AgCuPu2O8", "space_group": "P-1", "property": "magnetic ground state among collinear orders", "method": {"name": "r²SCAN+U (U = 1 eV on Pu)", "program": "dft", "known_error": "Our tests don't give its error for the magnetic order of a compound of Np or Pu, and it can choose the wrong order, or give one to a crystal that really has none."}, "notes": ["The moments are spins alone, and a site's is that within a sphere whose radius is about 0.4 of its atom's shortest bond.", "A label such as O4 counts that element's sites, in the structure's order.", "The values with spin–orbit coupling rest on a further run, with no atom moved and the spins started along c. All the others leave it out. A small change in an actinide's spin doesn't show that the coupling matters little.", "r²SCAN binds monovalent Cu in oxides too weakly against divalent Cu and the metal, by about 0.1 eV for each Cu atom in our test against measurement. So it makes Cu₂O unstable against CuO and Cu, though the real one is stable.", "The moments on plutonium are the spins alone, without the orbital moment, which opposes the spin and is usually as large or larger. The real moments on plutonium, and their order, may be quite different, or they may vanish."], "caution": "Some of these results are doubtful; see the notes after them.", "values": {"magnetic_order": "antiferromagnetic", "kind_of_order_is_decided_in_this_method": true, "net_moment_μB_per_formula_unit": 0.0, "site_moments_μB": {"Ag": [0.34, -0.34], "Cu": [0.6, -0.6], "Pu": [1.99, -1.99], "O4": [0.16, -0.16], "O3": [0.13, -0.13], "O1": [0.08, -0.08], "O2": [0.09, -0.09]}, "with_spin_orbit": {"sizes_of_spin_moments_μB": {"Ag": 0.34, "Cu": 0.61, "Pu": 1.83, "O": 0.1}}, "without_it_on_the_same_k_points": {"sizes_of_spin_moments_μB": {"Ag": 0.34, "Cu": 0.61, "Pu": 1.99, "O": 0.12}}, "list_of_orders": [{"order": "the ground state's order (spins opposed in none of the Pu–Pu pairs at 3.49 Å, none of the Cu–Pu pairs at 3.61 Å and all at 3.69 Å)", "energy_meV_per_magnetic_atom": -28}, {"order": "spins opposed in all of the Pu–Pu pairs at 3.49 Å, none of the Cu–Pu pairs at 3.61 Å and none at 3.69 Å", "energy_meV_per_magnetic_atom": -7.1}, {"order": "spins opposed in all of the Pu–Pu pairs at 3.49 Å, none of the Cu–Pu pairs at 3.61 Å and all at 3.69 Å", "energy_meV_per_magnetic_atom": -2.6}, {"order": "parallel spins", "energy_meV_per_magnetic_atom": 0}, {"order": "Cu opposed to Pu (spins opposed in none of the Pu–Pu pairs at 3.49 Å, all of the Cu–Pu pairs at 3.61 Å and all at 3.69 Å)", "energy_meV_per_magnetic_atom": 12.0}]}, "structure": {"cell": {"a": 4.66, "b": 4.706, "c": 7.112, "alpha": 86.08, "beta": 86.29, "gamma": 88.01}, "sites": [["Ag", "1a", 0, 0, 0], ["Cu", "1b", 0, 0, 0.5], ["Pu", "2i", 0.4956, 0.494, 0.2553], ["O", "2i", 0.2, 0.2271, 0.2867], ["O", "2i", 0.2097, 0.243, 0.7629], ["O", "2i", 0.3111, 0.7231, 0.4971], ["O", "2i", 0.3342, 0.713, 0.9976]], "relaxed_in": "r²SCAN+U (U = 1 eV on Pu)", "starting_structure": "a calculated one from the Alexandria database"}, "ground_state": {"method": "r²SCAN+U", "program": "dft", "energy_above_hull_meV_per_atom": 157}, "notes_on_the_results": {"notes": ["By their coarse meshes of k-points, the list's energies can be several meV off.", "The crystal's relaxation began in space group Cmmm with 12 atoms in the primitive cell, and didn't keep that symmetry.", "Spins are parallel out to 3.63 Å, and opposed in all of the Cu–Pu pairs at 3.68 Å and in all at 3.70 Å. The spins form alternating (1 −1 0) layers, 3.3 Å apart.", "This is the lowest state found from 15 collinear starts. The list's distances and energies, per Cu or Pu atom, are from rougher runs with fewer k-points, on the structure relaxed from parallel spins. With the two compared states relaxed and with the full k-points, this state lies 32 meV per Cu or Pu atom below parallel spins. The list leaves out further states, from −2.1 up.", "The electrons with a U may settle in several states, and this is the lowest that a search found in this cell. The orbitals with a U have less symmetry than the starting structure, and the atoms were free to follow. An order of f orbitals can distort a crystal far more here than it really does.", "The crystal has moments on Ag and Cu, which have no U, and in our tests on such compounds so narrow a gap in r²SCAN+U was typically a seventh of HSE06's."]}}